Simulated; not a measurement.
{"formula": "Na3I2Br", "space_group": "I4/mmm", "property": "band gap", "method": {"name": "HSE06, without phonons or spin–orbit coupling, but for the values that name the coupling", "program": "dft"}, "notes": ["The change that spin–orbit coupling makes to the gap is from HSE06 made self-consistent with it."], "structure": {"cell": {"a": 4.428, "c": 18.684}, "sites": [["Na", "2a", 0, 0, 0], ["Na", "4e", 0, 0, 0.3415], ["I", "4e", 0, 0, 0.1664], ["Br", "2b", 0, 0, 0.5]], "relaxed_in": "r²SCAN+rVV10", "starting_structure": "a calculated one from the Alexandria database"}, "values": {"band_gap_eV": 4.82, "gap_type": "direct", "valence_top_at": "Γ", "conduction_bottom_at": "Γ", "least_direct_gap_eV": 4.82, "band_gap_with_spin_orbit_eV": 4.47, "least_direct_gap_with_spin_orbit_eV": 4.47}, "ground_state": {"method": "r²SCAN+rVV10", "program": "dft", "energy_above_hull_meV_per_atom": 15, "band_gap_eV": 4.45, "band_gap_with_spin_orbit_eV": 4.13, "magnetic_order": "none"}, "notes_on_the_results": {"on_the_method": {"known_error": "In our tests on ten ionic halides to which it gave 4 to 6 eV, HSE06 was 1.1 to 2.6 eV narrower than the measured band gap."}}, "run_times": {"this_property": ["HSE06 single point with band energies (6 atoms, 25 k-points, bands at 2 k-points): 5 s on 16 vCPUs (AMD EPYC).", "HSE06 single point (6 atoms, 25 k-points): 6 s on 16 vCPUs (Intel Xeon).", "HSE06+SOC single point (6 atoms, 25 k-points): 33 s on 16 vCPUs (Intel Xeon).", "Together these used 12 vCPU-minutes."]}}